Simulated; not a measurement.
{"material": "amorphous TiO₂", "defect": "Hf in place of Ti", "method": "These results are calculated by density functional theory, in the hybrid HSE06 unless a key names another functional. The film is modelled by 6 periodic cells, with no surface, which were chosen from 8 for a low energy and a wide gap. First the learned potential PET-MAD-S 1.6 quenched them from the melt at about 50 K/ps, with springs to keep hot anions from pairing. r²SCAN then aged each by keeping whichever of over 100 local disturbances lowered it, and r²SCAN+rVV10 relaxed it to zero stress. Plain r²SCAN then relaxed its atoms once more. Each site is a random Ti atom of a cell. The film only relaxes about the defect, and isn't melted or annealed with it, so an impurity that was there during growth may be bonded otherwise. Our plane-wave PAW DFT code relaxed each charge at fixed volume and spin, first in r²SCAN (500 eV) from distorted starts and from the neighbouring charges' structures, and then in HSE06 (450 eV) from the best of those, at Γ. Spin–orbit coupling and zero-point motion are left out. Charged cells have Kumagai and Oba's correction, and vertical levels that of Gake et al., both in our own code, with the film's dielectric constants from perturbation theory in r²SCAN, at Γ in one to three of its cells.", "known_error": "In our tests, mostly on vacancies, H and main-group guests in oxides and nitrides, a site's thermodynamic level in HSE06 moved by 0.05 eV in VASP at the same structures (root mean square), by 0.2 in a cell four times as large, and by 0.2 with 60% more starts, which moved a mean of six sites by 0.1. Most hardly moved, and a few by 1 eV or more. Those starts moved HSE06's vertical levels by 0.4 eV, and formation energies in both HSE06 and r²SCAN by 0.2, apart from two sites in Si₃N₄. Where we compared them, HSE06's gaps of such cells lay from about 1.5 eV under measured ones (SiO₂ and AlN) to about 1 over (Nb₂O₅), so whether a level near an edge is in a real film's gap isn't settled.", "check_against_measurements": "In HSE06, eleven vertical levels in amorphous oxides were 0.9 eV from measured absorption, photoemission and detrapping energies (root mean square), which misses our bar of 0.6, though an absorption also has the attraction that these leave out. The error in a change was 1.2 eV, against 2.1 for predicting none. HSE06's thermodynamic levels in two silicate glasses failed against redox potentials in melts: under 80% of pairs were in order, and changes were worse than predicting none. A melt compensates each charge and these cells don't, and the errors follow the defect's charge, by about 1 eV for each unit.", "definitions": "A level is the Fermi level at which two relaxed charges are equal in energy, whatever barrier lies between them. A vertical level keeps the atoms of its first charge, and has no attraction between electron and hole. Each method's edges are its own highest filled and lowest empty levels of the same cell with nothing added. They can be tail states, and they and the film's own traps can lie on the miscoordinated atoms that a fast quench leaves. U is the level at which a charge gains an electron less that at which it loses one. It is given only at sites where every carrier is on or beside the defect, and the spin on the Hf changes in both steps with no bond between anions made or broken, so its mean needn't be the difference of the mean levels. A carrier counts as spread if under about half of it lies in a sphere of 15 atoms' volume. So small a cell can't hold a shallow, hydrogen-like state. A state with no unpaired electron is spin-restricted. Each method has its own state of each charge, which is the lowest that it found, except that one with a spread carrier has to be 0.7 eV lower to count, and one with a carrier trapped elsewhere 0.5 eV. Charges that weren't tried can be lower, as the film itself can trap further carriers. A bond is any contact within 0.45 Å of the covalent radii's sum that no third atom bridges at over 80°. Formation energies have the Fermi level at the method's own valence edge, and exchange atoms with hcp Hf and ω-Ti. They leave out what the glass itself gained, where undoing the defect shows a gain. If the Hf held all the change, its formal valence would be the charge plus 4. An atom's spin or share is that in its Voronoi cell.", "charges_tried": ["+1", "0", "−1"], "site": "1 of 6", "place_angstrom": [10.35, 5.62, 4.93], "bonds_of_the_Ti_that_was_there_in_r2scan": "O at 1.88, O at 1.92, O at 1.92, O at 1.94, O at 1.95, O at 2.04 Å", "the_host_cells_atoms_by_number_of_bonds_in_r2scan": {"O": {"2": 14, "3": 55, "4": 3}, "Ti": {"4": 1, "5": 11, "6": 22, "7": 2}}, "structure_before_relaxing_made_from_the_r2scan_host": {"lattice_angstrom": [[10.664, 0.099, 0.021], [0.099, 10.546, 0.112], [0.021, 0.118, 11.075]], "positions_angstrom": {"O1": [8.8, 3.4, 10.56], "O2": [9.72, 7.33, 10.16], "O3": [4.75, 6.49, 8.78], "O4": [3.1, 1.81, 10.62], "O5": [5.94, 9.86, 2.09], "O6": [5.13, 2.06, 8.07], "O7": [6.82, 10.5, 8.27], "O8": [3.29, 4.92, 2.75], "O9": [7.16, 10.32, 5.16], "O10": [10.29, 5.09, 1.02], "O11": [1.79, 2.48, 8.04], "O12": [2.86, 7.14, 7.31], "O13": [4.77, 0.85, 5.67], "O14": [10.26, 10.37, 5.11], "O15": [7.7, 7.9, 4.35], "O16": [4.46, 7.49, 2.28], "O17": [3.17, 9.18, 0.49], "O18": [6.52, 1.99, 11.0], "O19": [8.03, 10.03, 11.21], "O20": [10.56, 7.24, 7.83], "O21": [1.97, 7.42, 9.89], "O22": [2.68, 9.36, 2.98], "O23": [3.44, 0.05, 8.22], "O24": [3.84, 6.53, 4.94], "O25": [1.55, 10.35, 9.68], "O26": [4.18, 1.03, 3.21], "O27": [5.15, 9.0, 4.48], "O28": [8.65, 10.0, 3.05], "O29": [1.54, 6.83, 1.8], "O30": [9.84, 3.79, 7.91], "O31": [1.67, 1.27, 3.7], "O32": [7.6, 3.96, 4.65], "O33": [9.68, 2.14, 3.57], "O34": [9.09, 7.87, 1.73], "O35": [2.23, 4.7, 11.14], "O36": [9.08, 6.11, 3.54], "O37": [8.79, 5.57, 6.03], "O38": [9.51, 9.46, 8.94], "O39": [1.17, 9.17, 7.6], "O40": [0.3, 9.16, 2.86], "O41": [4.83, 3.27, 4.34], "O42": [8.1, 3.45, 1.87], "O43": [4.47, 4.78, 6.66], "O44": [0.3, 9.07, 0.34], "O45": [8.47, 1.62, 6.17], "O46": [6.2, 7.94, 11.08], "O47": [2.41, 3.32, 5.16], "O48": [3.74, 4.14, 9.2], "O49": [6.92, 1.63, 3.42], "O50": [5.19, 10.28, 10.47], "O51": [0.47, 2.68, 10.43], "O52": [5.61, 3.86, 1.54], "O53": [7.49, 5.64, 0.33], "O54": [6.21, 4.44, 9.73], "O55": [10.56, 7.53, 4.98], "O56": [2.18, 8.62, 5.2], "O57": [6.32, 6.72, 5.97], "O58": [9.71, 1.13, 1.04], "O59": [5.24, 8.75, 7.02], "O60": [1.5, 4.92, 8.7], "O61": [6.12, 5.5, 3.34], "O62": [4.41, 6.05, 11.19], "O63": [0.78, 4.79, 3.56], "O64": [0.85, 3.05, 1.94], "O65": [8.29, 8.88, 6.92], "O66": [8.31, 1.38, 9.09], "O67": [10.45, 3.67, 5.52], "O68": [1.2, 5.61, 6.14], "O69": [10.38, 1.09, 7.86], "O70": [7.39, 6.85, 8.74], "O71": [2.15, 0.57, 5.9], "O72": [7.06, 3.81, 7.34], "Ti73": [9.82, 2.92, 1.1], "Ti74": [3.1, 5.91, 9.79], "Ti75": [6.64, 3.42, 3.13], "Ti76": [5.33, 3.8, 8.12], "Ti77": [3.32, 10.65, 10.24], "Ti78": [4.73, 5.55, 1.94], "Ti79": [8.93, 7.76, 8.34], "Ti80": [7.44, 5.97, 4.61], "Ti81": [0.98, 4.05, 7.27], "Ti82": [3.41, 1.68, 4.71], "Ti83": [3.72, 8.1, 3.95], "Ti84": [9.38, 8.11, 3.58], "Ti85": [5.81, 10.7, 3.7], "Ti86": [1.64, 8.59, 1.57], "Ti87": [0.62, 2.85, 3.87], "Ti88": [0.65, 8.61, 9.5], "Ti89": [4.6, 6.89, 6.95], "Ti90": [1.29, 10.05, 4.34], "Ti91": [9.83, 2.5, 9.2], "Ti92": [6.24, 6.41, 10.04], "Ti93": [1.54, 0.41, 7.6], "Ti94": [1.39, 4.95, 1.73], "Ti95": [1.28, 7.54, 6.52], "Ti96": [9.12, 6.42, 0.58], "Ti97": [3.77, 4.58, 4.9], "Ti98": [5.05, 0.29, 7.38], "Ti99": [9.4, 9.91, 1.3], "Ti100": [5.06, 8.83, 0.93], "Ti101": [8.68, 0.77, 4.37], "Ti102": [2.23, 3.2, 9.84], "Ti103": [8.46, 3.6, 6.33], "Ti104": [6.75, 8.65, 5.86], "Ti105": [7.0, 3.58, 0.18], "Ti106": [6.84, 0.49, 10.09], "Ti107": [8.76, 10.77, 7.73], "Hf108": [10.35, 5.62, 4.93]}}, "gap_in_hse06_ev": 4.27, "gap_in_r2scan_ev": 3.01, "levels": [{"charges": "+1/0", "above_valence_edge_in_hse06_ev": 0.6, "below_conduction_edge_in_hse06_ev": 3.67, "above_valence_edge_in_r2scan_ev": -0.04, "notes_on_hse06": ["Here the spin changes on the atoms beside the Hf, and hardly on the Hf itself."]}, {"charges": "0/−1", "above_valence_edge_in_hse06_ev": 3.43, "below_conduction_edge_in_hse06_ev": 0.84, "above_valence_edge_in_r2scan_ev": 2.88, "notes_on_hse06": ["Here a carrier lies mainly on the film's atoms beyond the defect's first neighbours at charge −1, in a trap that the film has anyway or that the defect made."]}], "vertical_levels": [{"from_charge": "+1", "to_charge": "0", "above_valence_edge_in_hse06_ev": 2.47, "below_conduction_edge_in_hse06_ev": 1.8}], "gained_by_the_glass_itself_in_hse06_ev": 0.04, "states_in_hse06": [{"charge": "+1", "unpaired_electrons": 1, "carriers": "on or beside the defect", "lowest_of_the_charges_tried_at_fermi_levels": "below 0.60 eV", "formation_energy_in_r2scan_ev": -0.53, "correction_included_in_hse06_ev": 0.26, "bonds_of_the_added_Hf": "O at 1.98, O at 2.06, O at 2.08, O at 2.09, O at 2.16, O at 2.18, O at 2.28 Å", "atoms_with_most_spin": [{"atom": "O36", "spin": 0.84, "from_the_added_atom_angstrom": 2.2, "bonds": "Ti at 1.99, Hf at 2.16 Å"}], "other_minima": [{"uncorrected_energy_over_this_in_hse06_ev": -0.32, "unpaired_electrons": 1, "carriers": "some trapped elsewhere in the film"}], "unpaired_electrons_tried_in_either_method": [1], "starts": {"HSE06": 5, "r²SCAN": 13}, "largest_force_ev_per_angstrom": 0.035, "relaxed_positions_of_atoms_that_moved_over_0.15_angstrom": {"O2": [9.96, 7.22, 9.89], "O3": [4.96, 6.48, 8.72], "O6": [5.3, 1.91, 8.66], "O8": [3.24, 5.02, 2.57], "O9": [7.07, 10.31, 5.03], "O11": [1.77, 2.34, 8.12], "O12": [2.97, 6.81, 7.67], "O13": [4.66, 1.29, 6.09], "O14": [10.13, 10.09, 4.99], "O15": [7.83, 7.7, 4.38], "O17": [3.13, 9.28, 0.6], "O18": [6.66, 2.05, 11.08], "O20": [10.41, 7.05, 6.97], "O22": [2.62, 9.22, 3.14], "O24": [3.74, 6.34, 4.97], "O26": [4.12, 0.83, 3.52], "O28": [8.54, 10.13, 2.93], "O30": [9.87, 3.62, 7.83], "O32": [7.44, 3.89, 4.69], "O33": [9.61, 2.07, 3.68], "O36": [8.9, 5.59, 3.58], "O37": [8.51, 5.49, 6.16], "O38": [9.6, 9.32, 8.81], "O39": [1.28, 8.94, 7.79], "O40": [0.3, 9.5, 2.69], "O41": [4.06, 3.37, 4.3], "O43": [4.61, 4.53, 6.81], "O47": [1.99, 3.09, 5.45], "O49": [6.74, 1.71, 3.33], "O53": [7.67, 5.72, 0.22], "O55": [10.62, 7.47, 4.21], "O56": [2.18, 8.42, 5.31], "O59": [5.34, 9.09, 6.99], "O60": [1.47, 4.75, 8.58], "O63": [1.1, 4.77, 3.69], "O64": [0.76, 3.14, 2.01], "O66": [8.44, 1.32, 9.16], "O67": [10.29, 3.73, 5.47], "O68": [1.53, 5.46, 6.04], "O70": [7.55, 6.92, 8.71], "O71": [2.03, 0.35, 5.93], "O72": [7.06, 3.54, 7.43], "Ti73": [9.91, 3.0, 0.96], "Ti74": [3.23, 6.01, 9.66], "Ti75": [6.78, 3.47, 2.97], "Ti76": [5.41, 3.61, 8.35], "Ti79": [9.05, 7.69, 8.11], "Ti80": [7.27, 5.87, 4.68], "Ti81": [1.05, 3.8, 7.16], "Ti82": [3.36, 1.74, 4.9], "Ti84": [9.3, 8.42, 3.5], "Ti88": [0.71, 8.62, 9.66], "Ti89": [4.62, 6.26, 6.85], "Ti95": [1.61, 7.45, 6.72], "Ti96": [9.26, 6.54, 0.43], "Ti97": [2.85, 4.69, 4.57], "Ti99": [9.39, 10.05, 1.23], "Ti105": [7.14, 3.63, 0.11], "Hf108": [10.31, 5.79, 5.2]}}, {"charge": "0", "unpaired_electrons": 0, "lowest_of_the_charges_tried_at_fermi_levels": "above 0.60 eV and below 3.43 eV", "formation_energy_in_r2scan_ev": -0.57, "bonds_of_the_added_Hf": "O at 2.03, O at 2.05, O at 2.10, O at 2.10, O at 2.12, O at 2.20, O at 2.23 Å", "unpaired_electrons_tried_in_either_method": [0], "starts": {"HSE06": 2, "r²SCAN": 12}, "largest_force_ev_per_angstrom": 0.023, "relaxed_positions_of_atoms_that_moved_over_0.15_angstrom": {"O1": [8.86, 3.46, 10.44], "O2": [10.0, 7.19, 9.79], "O3": [4.92, 6.46, 8.7], "O6": [5.3, 1.91, 8.66], "O8": [3.19, 5.01, 2.54], "O9": [7.05, 10.34, 5.02], "O12": [2.95, 6.82, 7.64], "O13": [4.68, 1.32, 6.08], "O15": [7.42, 7.77, 4.3], "O18": [6.66, 2.03, 11.06], "O20": [10.38, 7.03, 6.95], "O22": [2.68, 9.19, 3.11], "O24": [3.73, 6.31, 4.96], "O26": [4.08, 0.85, 3.53], "O30": [9.88, 3.65, 7.81], "O32": [7.36, 3.83, 4.7], "O33": [9.57, 2.01, 3.69], "O34": [9.1, 7.81, 1.5], "O36": [8.82, 5.93, 3.58], "O37": [8.48, 5.5, 6.09], "O38": [9.6, 9.31, 8.79], "O39": [1.27, 8.96, 7.76], "O40": [0.43, 9.66, 2.63], "O41": [4.01, 3.39, 4.29], "O43": [4.59, 4.5, 6.8], "O45": [8.46, 1.47, 6.18], "O47": [1.95, 3.13, 5.46], "O49": [6.68, 1.69, 3.2], "O53": [7.62, 5.69, 0.19], "O55": [10.44, 7.69, 4.32], "O56": [2.16, 8.4, 5.27], "O57": [6.17, 6.76, 6.05], "O59": [5.31, 9.12, 7.01], "O60": [1.5, 4.8, 8.57], "O63": [1.03, 4.81, 3.66], "O64": [0.72, 3.14, 2.02], "O66": [8.46, 1.31, 9.16], "O67": [10.24, 3.75, 5.43], "O68": [1.49, 5.5, 6.0], "O70": [7.54, 6.94, 8.72], "O71": [2.12, 0.37, 5.94], "O72": [7.08, 3.54, 7.43], "Ti73": [9.89, 2.96, 0.95], "Ti74": [3.18, 6.0, 9.6], "Ti75": [6.76, 3.46, 2.95], "Ti76": [5.41, 3.6, 8.32], "Ti79": [9.03, 7.69, 8.07], "Ti80": [7.25, 5.86, 4.65], "Ti81": [1.03, 3.85, 7.16], "Ti82": [3.33, 1.75, 4.91], "Ti84": [8.99, 7.9, 3.35], "Ti87": [0.49, 2.78, 3.91], "Ti88": [0.71, 8.64, 9.64], "Ti89": [4.59, 6.23, 6.82], "Ti95": [1.58, 7.45, 6.69], "Ti96": [9.24, 6.46, 0.27], "Ti97": [2.8, 4.7, 4.54], "Ti101": [8.74, 0.6, 4.45], "Ti103": [8.35, 3.48, 6.27], "Ti104": [6.6, 8.7, 5.86], "Ti105": [7.12, 3.62, 0.09], "Hf108": [10.25, 5.83, 5.12]}}, {"charge": "−1", "unpaired_electrons": 1, "carriers": "some trapped elsewhere in the film", "lowest_of_the_charges_tried_at_fermi_levels": "above 3.43 eV", "formation_energy_in_r2scan_ev": 2.31, "correction_included_in_hse06_ev": -0.2, "bonds_of_the_added_Hf": "O at 2.03, O at 2.04, O at 2.10, O at 2.10, O at 2.12, O at 2.20, O at 2.23 Å", "atoms_with_most_spin": [{"atom": "Ti74", "spin": 0.85, "from_the_added_atom_angstrom": 5.7, "bonds": "O at 1.97, O at 2.08, O at 2.09, O at 2.12, O at 2.18, O at 2.19, O at 2.26 Å"}], "other_minima": [{"uncorrected_energy_over_this_in_hse06_ev": 0.43, "unpaired_electrons": 1}], "unpaired_electrons_tried_in_either_method": [1], "starts": {"HSE06": 3, "r²SCAN": 12}, "largest_force_ev_per_angstrom": 0.022, "relaxed_positions_of_atoms_that_moved_over_0.15_angstrom": {"O2": [9.95, 7.23, 9.83], "O3": [4.96, 6.44, 8.67], "O6": [5.37, 1.9, 8.66], "O8": [3.18, 5.04, 2.55], "O9": [7.04, 10.36, 5.05], "O12": [2.97, 6.98, 7.58], "O13": [4.68, 1.37, 6.1], "O15": [7.44, 7.8, 4.3], "O18": [6.67, 2.04, 11.09], "O20": [10.39, 7.03, 7.0], "O22": [2.68, 9.24, 3.08], "O24": [3.73, 6.35, 4.93], "O26": [4.12, 0.89, 3.54], "O29": [1.42, 6.94, 1.81], "O32": [7.37, 3.87, 4.71], "O33": [9.58, 2.07, 3.7], "O34": [9.1, 7.84, 1.54], "O36": [8.85, 5.97, 3.6], "O37": [8.48, 5.53, 6.1], "O38": [9.55, 9.34, 8.79], "O39": [1.21, 9.03, 7.72], "O40": [0.41, 9.65, 2.65], "O41": [4.01, 3.42, 4.3], "O42": [8.21, 3.54, 1.82], "O43": [4.54, 4.52, 6.82], "O47": [1.96, 3.15, 5.46], "O49": [6.75, 1.69, 3.25], "O53": [7.6, 5.7, 0.22], "O55": [10.45, 7.73, 4.39], "O56": [2.16, 8.47, 5.25], "O57": [6.15, 6.77, 6.03], "O59": [5.29, 9.14, 7.01], "O60": [1.56, 4.83, 8.57], "O63": [1.02, 4.84, 3.68], "O64": [0.72, 3.17, 2.03], "O67": [10.25, 3.78, 5.46], "O68": [1.51, 5.54, 6.01], "O70": [7.54, 6.91, 8.72], "O71": [2.13, 0.43, 5.94], "O72": [7.08, 3.6, 7.42], "Ti73": [9.9, 2.98, 0.94], "Ti74": [3.11, 5.99, 9.6], "Ti75": [6.79, 3.47, 2.96], "Ti76": [5.4, 3.61, 8.32], "Ti79": [9.01, 7.69, 8.08], "Ti80": [7.26, 5.89, 4.64], "Ti81": [1.05, 3.88, 7.16], "Ti82": [3.34, 1.79, 4.92], "Ti84": [9.01, 7.95, 3.39], "Ti88": [0.68, 8.7, 9.64], "Ti89": [4.58, 6.26, 6.85], "Ti95": [1.57, 7.53, 6.67], "Ti96": [9.22, 6.48, 0.3], "Ti97": [2.81, 4.74, 4.54], "Ti104": [6.6, 8.71, 5.86], "Hf108": [10.26, 5.86, 5.15]}}]}